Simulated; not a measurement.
{"formula": "NiRh5Ir6", "space_group": "Immm", "property": "Bader charges", "method": {"name": "r²SCAN, with Bader's analysis of the density", "program": "our DFT code", "known_error": "In our tests on over 100 crystals, our DFT code's and VASP's mean charges of an element differed by 0.01 e in the median, and by about 0.3 e at most, in perchlorates, where our DFT code's match a calculation with all the electrons."}, "notes": ["A Bader charge is not an oxidation state: in a salt it's usually smaller, and in an alloy it also counts how the atoms share the space.", "Our own script averages the atoms' charges, and gives any maximum of the density on a bond between two like atoms of a non-metal or metalloid to those atoms.", "Electrons between the atoms, as in an electride, count as an atom's unless the density has a maximum there.", "The values leave out spin–orbit coupling.", "The remaining notes are on the crystal's structure and ground state.", "r²SCAN can give a metal moments that are too large, or that the real one lacks, and can choose the wrong order."], "structure": {"cell": {"a": 3.802, "b": 7.602, "c": 11.414}, "sites": [["Ni", "2a", 0, 0, 0], ["Rh", "2d", 0.5, 0, 0.5], ["Rh", "4i", 0, 0, 0.3323], ["Rh", "4j", 0.5, 0, 0.1666], ["Ir", "4h", 0, 0.2526, 0.5], ["Ir", "8l", 0, 0.2484, 0.1655]], "relaxed_in": "r²SCAN", "starting_structure": "a calculated one from the Alexandria database"}, "values": {"mean_charges_e": {"Ni": 0.35, "Rh": 0.11, "Ir": -0.15}, "mean_basin_volumes_Å3": {"Ni": 9.8, "Rh": 13.0, "Ir": 15.0}}, "ground_state": {"method": "r²SCAN", "program": "our DFT code", "energy_above_hull_meV_per_atom": 36, "magnetic_order": "ferromagnetic"}, "run_times": {"this_property": ["Our DFT code, r²SCAN single point with Bader charges (12 atoms, 540 k-points, spin-polarised): 30 s on 16 vCPUs (AMD EPYC)."]}}